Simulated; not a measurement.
{"formula": "AgSnF5", "space_group": "C2/c", "property": "electronic permittivity and Born charges", "method": {"name": "HSE06 perturbation theory, with the ions held, on the structure from r²SCAN", "program": "dft", "known_error": "In our tests of HSE06 on 19 crystals without moments, the electronic permittivity was typically 2% from the measured one, and at worst 35% too low."}, "notes": ["The indices and the reflectance, at normal incidence, hold well below the gap and above the vibrations, and the polarisability is by Clausius and Mossotti's relation. A single permittivity is a mean over directions, and the single index and the reflectance follow from the mean electronic permittivity. The principal indices are listed lowest first, and the birefringence is their spread.", "Tensors have x along a and y in the plane of a and b, and a Born tensor is that of the atom at its site's listed position, with a row for each direction of the field. An element's sites are numbered in the structure's order.", "The structure's stability wasn't tested in HSE06.", "The values leave out spin–orbit coupling.", "The remaining notes are on the crystal's structure and ground state.", "r²SCAN puts Cu's and Ag's filled d levels too high, so such a compound's gap is typically 1 to 2 eV too narrow, and can close."], "values": {"electronic_permittivity": 2.19, "refractive_index": 1.48, "principal_refractive_indices": [1.468, 1.475, 1.501], "birefringence": 0.033, "reflectance_below_the_gap": 0.038, "electronic_polarisability_Å3_per_formula_unit": 7.85, "electronic_permittivity_tensor": [[2.22, 0, 0.05], [0, 2.18, 0], [0.05, 0, 2.18]], "born_charges_e": [{"site": "Ag", "mean": 1.35, "tensor": [[1.42, 0, 0.05], [0, 1.2, 0], [0.05, 0, 1.44]]}, {"site": "Sn", "mean": 3.88, "tensor": [[3.71, -0.16, -0.18], [0.05, 3.85, 0.11], [-0.19, 0.05, 4.08]]}, {"site": "F1", "mean": -1.22, "tensor": [[-0.88, 0, 0.61], [0, -0.78, 0], [0.61, 0, -2.0]]}, {"site": "F2", "mean": -1.03, "tensor": [[-0.74, -0.1, 0.12], [-0.08, -1.43, 0.02], [0.12, 0.04, -0.93]]}, {"site": "F3", "mean": -0.97, "tensor": [[-1.39, -0.1, -0.36], [-0.05, -0.7, -0.02], [-0.35, -0.05, -0.83]]}]}, "structure": {"cell": {"a": 9.198, "b": 6.723, "c": 8.168, "beta": 113.83}, "sites": [["Ag", "4e", 0, 0.4852, 0.25], ["Sn", "4a", 0, 0, 0], ["F", "4e", 0, 0.0305, 0.25], ["F", "8f", 0.0453, 0.2842, 1.003], ["F", "8f", 0.2248, 0.0605, 0.6089]], "relaxed_in": "r²SCAN", "starting_structure": "a calculated one from the Alexandria database"}, "ground_state": {"method": "r²SCAN", "program": "dft", "energy_above_hull_meV_per_atom": 2, "magnetic_order": "none"}, "run_times": {"this_property": ["HSE06 single point (14 atoms, 18 k-points): 24 s on 16 vCPUs (Intel Xeon).", "HSE06 DFPT permittivity and Born charges with their ground state (14 atoms, 18 k-points, further k-points of its own for the field's response): 87 s on 16 vCPUs (Intel Xeon).", "Together these used 30 vCPU-minutes."]}}